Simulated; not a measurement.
{"formula": "LiPmS2", "space_group": "R-3m", "property": "band gap", "method": {"name": "HSE06, without phonons or spin–orbit coupling", "program": "our DFT code", "known_error": "In our tests on six semiconductors with 4f electrons in the core, HSE06's gap was narrower than the measured one, mostly an edge of absorption, by 0.35 eV on average and by up to 0.6."}, "notes": ["Real 4f levels can lie within the gap, and absorb light below it.", "Coordinates of k are in the reciprocal axes of the conventional cell.", "The remaining notes are on the crystal's structure and ground state.", "Pm is calculated as trivalent, with its 4f electrons held in the core, so their moment and levels are left out. Its PAW file is pslibrary's, regenerated with an added f projector that was set by agreement with VASP."], "caution": "The crystal's structure or ground state is in some doubt; see the notes after the results.", "values": {"band_gap_eV": 2.65, "gap_type": "indirect", "valence_top_at": "Γ", "conduction_bottom_at": "zone-boundary point k = (0, 0.5, 1)", "least_direct_gap_eV": 3.58, "least_direct_gap_at": "zone-boundary point k = (0, 0.5, 1)"}, "structure": {"cell": {"a": 4.027, "c": 18.642}, "sites": [["Li", "3a", 0, 0, 0], ["Pm", "3b", 0, 0, 0.5], ["S", "6c", 0, 0, 0.2516]], "relaxed_in": "r²SCAN", "starting_structure": "a calculated one from the Alexandria database"}, "ground_state": {"method": "r²SCAN", "program": "our DFT code", "energy_above_hull_meV_per_atom": 4, "band_gap_eV": 2.14, "magnetic_order_without_4f_moments": "none"}, "notes_on_the_results": {"notes": ["The remaining notes are on the crystal's structure and ground state.", "Learned potentials relaxed some other structures of this formula and put them higher, and DFT didn't calculate them, so one may still be lower."]}, "run_times": {"this_property": ["Our DFT code, HSE06 single point with band energies (4 atoms, 108 k-points, bands at 1 k-point): 27 s on 16 vCPUs (Intel Xeon)."]}}